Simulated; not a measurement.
{"formula": "Rh5Te8", "space_group": "P-3m1", "property": "electric field gradients and quadrupole couplings", "method": {"name": "r²SCAN", "program": "dft", "known_error": "In our tests on 74 crystals, 83 quadrupole couplings of various elements lay typically 10% from the measured ones, and within 25% four times in five, though small ones can be far off."}, "notes": ["Spin–orbit coupling is left out, which can move the gradients at and beside Te. In our tests it moved some heavy elements' by next to nothing, and Bi's in Bi₂Se₃ by over half."], "caution": "Some of these results are doubtful; see the notes after them.", "values": {"sites": null}, "structure": {"cell": {"a": 7.951, "c": 5.6}, "sites": [["Rh", "1a", 0, 0, 0], ["Rh", "1b", 0, 0, 0.5], ["Rh", "3e", 0.5, 0, 0], ["Te", "2d", "1/3", "2/3", 0.2441], ["Te", "6i", 0.169, 0.831, 0.7569]], "relaxed_in": "r²SCAN", "starting_structure": "a calculated one, made by putting other elements into a structure from the Materials Project or the Crystallography Open Database and relaxing it with the learned potential PET-OMat"}, "ground_state": {"method": "r²SCAN", "program": "dft", "energy_above_hull_meV_per_atom": 22, "magnetic_order": "none"}, "notes_on_the_results": {"notes": ["The gradients are for atoms at rest. Vzz is the tensor's principal value of largest size, in 10²¹ V/m², and η its asymmetry. A site's number counts its element's sites in the structure's order. None is given as a value, since a gradient at Rh didn't settle.", "The gradient at Rh1 didn't settle, since its Vzz of about +0.51 changes by 0.18 on a coarser mesh of k-points.", "At Rh2, Vzz = −4.30 along c (towards a neighbouring Rh) and η = 0.", "At Rh3, Vzz = −4.47 at 68° to its shortest bond (to Te) and η = 0.38.", "By Löwdin's projections, Rh2's d orbitals hold 8.41 electrons, and dxy + dx²−y² − (dxz + dyz)/2 − dz² is +0.04, with z along the axis of Vzz; Rh3's d orbitals hold 8.38 electrons, and dxy + dx²−y² − (dxz + dyz)/2 − dz² is −0.02, with z along the axis of Vzz. These counts move charge from anions to cations, so they compare only between sites with like neighbours, and to about 0.03 electron. A positive imbalance makes Vzz more positive, but uneven p orbitals, which aren't counted, often outweigh it.", "Vzz at other sites: Te1 +2.32, Te2 +15.1.", "At another element's site that isn't called unsure, a coarser mesh of k-points may change the gradient by up to a quarter, or by 0.04 × 10²¹ V/m² where it is small."]}, "run_times": {"this_property": ["r²SCAN single point with electric field gradients, 2 runs (13 atoms): 11 s (432 k-points) and 21 s (768 k-points) on 16 vCPUs (AMD EPYC).", "r²SCAN single point (13 atoms, 432 k-points): 16 s on 16 vCPUs (AMD EPYC).", "Together these used 13 vCPU-minutes."]}}